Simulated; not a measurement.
{"material": "amorphous SiO₂/largely crystalline HfO₂ with an oxide layer of La, at 3.6×10¹⁴ cations/cm²", "family": "thinner and thicker dipole layers between amorphous silica and largely crystalline hafnia", "design": {"dopant": "La", "codopant": null, "share": 50, "cations": 4}, "added_cations_1e14_per_cm2": {"La": 3.63}, "method": "Learned potentials made this structure. NEP89 quenched the two films, and PET-MAD relaxed them, and then, with every mass set to 25 u, melted the middle of the stack at 5000 K, held it at 3200 K for 4.5 ps, cooled it to 1400 K in 9 ps and then to 100 K, and relaxed it. r²SCAN at 500 eV (PAW, Γ point, dipole correction) then relaxed it for up to 12 steps, towards 0.12 eV/Å. Atoms tagged 0 stayed where the potentials put them, and those tagged 2 moved as one body. The undoped stacks' and crystalline oxides' values were calculated beforehand in the DFT code, with the same PAW files. A threshold shift is the vacuum step of a blank, which is the same stack with a layer of HfO₂, less this stack's. The blank's layer has as many cations as this one. What HSE06 adds to the blank is taken from a blank with eight. No cell was tested for whether bonds still join the silica to the hafnia.", "check_against_measurements": "At this dose the method failed its check. With La, Al and Y, mean shifts from the blank were 0.165 V off, where predicting no shift gives 0.166, though the three came out in the measured order. From the stack with no layer, which wasn't the check's zero, they were 0.05 V off. The measured values were interpolated or scaled from other doses, and the other elements and quantities are unchecked at this one. Measured with La alone, in other stacks: −55 mV for each 10¹⁴/cm² (Suarez-Segovia et al., IEEE Electron Device Letters), and −0.35 V from a cap of unknown dose (Sato et al., VLSI Symposium 2008).", "limits": "There is no silicon channel, gate metal or fixed charge, and the layer was put at the interface by hand. The potentials have no explicit long-range electrostatics. PET-MAD's energies favour large dipoles more than r²SCAN's do, so it probably exaggerates differences between layers. The slab's free faces can set its gap. The melt's height is fixed by an assumed volume for each oxide, which the added thickness mostly repeats.", "note": "This is one small glass. Its step scatters from glass to glass by 0.6 to 1.2 V, depending on the layer, so only the mean of many is a prediction. A state's shares are as the DFT code divides it among the atoms, and another division would give other shares.", "zero_of_the_shifts": "The blank only adds HfO₂ to HfO₂, which should shift nothing, yet its vacuum step lies 0.21 ± 0.05 V from that of the stack with no layer, for an unknown cause. So the zero of these shifts is unsure by about that much, and those from the blank were mostly more negative than the measured ones.", "threshold_shift_of_all_cells_V": {"mean": -0.358, "standard_error": 0.069, "cells": 128, "mean_from_the_stack_with_no_layer": -0.145}, "r2SCAN": {"vacuum_step_hafnia_less_silica_eV": -0.363, "slab_gap_eV": 4.166, "highest_filled_state_shares": {"Si": 0.0, "O": 0.95, "Hf": 0.05, "La": 0.0}, "lowest_empty_state_shares": {"Si": 0.17, "O": 0.62, "Hf": 0.12, "La": 0.09}, "threshold_shift_V": -1.5, "largest_force_left_eV_per_angstrom": 0.193, "dopants": {"La": {"effective_coordination_number": 5.26, "oxygen_bond_angstrom": 2.41, "share_of_its_oxygens_on_Si": 0.43, "share_of_its_oxygens_on_Hf": 0.76}}, "Si_O_Si_bridges": 44, "oxygens_on_one_Si": 8, "O_O_bonds": 0}, "structure_from_the_learned_potentials": {"cell_angstrom": [10.5, 10.5, 28.0], "elements": "Si O Si O O O O O O Si O O O O Si Si O Si O Si O O O O Si O Si Si O O Si O O Si Si Si O O O Si O Si O O O Si Si Si Si O O O O O O O O O O O Si Si O O Si O O Si O O O O Hf O O O O O O O O O O O Hf Hf Hf O Hf O O O O O Hf Hf O O Hf O Hf O O O Hf O O O O Hf Hf O O Hf O O O O Hf Hf O O Hf Hf O O Hf O O Hf O O O Hf Hf O O O Hf O Hf O Hf O O O La O La La O O O La", "tags": "1110101011001010111000011000011000001001101011011110011011100010000111001111212221121112122211122121222212112221222121112112111221111221122122221111111111", "positions_angstrom": [[2.805, 7.49, 14.128], [10.327, 0.82, 10.274], [2.603, 8.911, 11.608], [9.895, 1.526, 6.198], [5.802, 3.506, 12.346], [2.95, 8.216, 5.476], [2.268, 8.639, 15.143], [3.954, 6.67, 8.901], [7.486, 3.306, 10.162], [7.287, 3.362, 11.776], [7.539, 0.433, 5.429], [5.524, 9.154, 5.401], [1.245, 7.992, 11.65], [8.316, 4.594, 7.841], [6.901, 0.62, 13.105], [4.426, 3.384, 8.724], [3.459, 4.739, 12.28], [7.239, 4.451, 9.013], [1.896, 2.258, 10.533], [0.412, 2.685, 6.741], [1.203, 8.597, 7.387], [1.874, 0.763, 8.365], [1.94, 2.366, 6.325], [5.693, 8.343, 9.962], [6.817, 8.949, 10.923], [10.326, 4.081, 6.176], [7.068, 9.426, 5.871], [8.041, 10.284, 8.471], [0.317, 2.795, 8.37], [3.459, 8.317, 12.828], [2.074, 1.601, 12.011], [9.375, 7.399, 7.421], [2.1, 6.208, 6.97], [9.219, 7.242, 5.804], [4.06, 9.236, 6.13], [2.875, 1.327, 7.175], [2.139, 10.432, 11.913], [3.12, 4.274, 8.395], [8.546, 5.795, 5.479], [8.205, 6.164, 11.233], [4.139, 6.729, 14.707], [1.636, 7.568, 6.197], [7.694, 7.701, 11.576], [5.764, 4.244, 8.37], [7.448, 5.844, 9.849], [4.255, 3.459, 11.829], [8.265, 1.59, 6.306], [4.314, 8.22, 9.132], [0.559, 6.98, 10.569], [4.476, 3.033, 10.281], [7.775, 9.926, 10.025], [0.289, 7.352, 5.271], [3.415, 0.221, 6.132], [9.855, 6.177, 11.331], [3.216, 8.878, 10.13], [9.588, 9.929, 8.135], [7.966, 4.842, 12.23], [6.284, 10.009, 12.039], [6.896, 2.686, 17.376], [7.849, 1.303, 7.885], [10.303, 8.498, 8.185], [2.657, 5.803, 8.445], [1.511, 6.094, 9.619], [7.112, 9.356, 7.503], [8.732, 4.411, 6.298], [4.313, 8.902, 7.682], [8.168, 8.371, 5.27], [0.896, 1.63, 9.385], [0.796, 1.752, 12.965], [10.275, 8.09, 9.716], [4.19, 2.051, 7.821], [7.878, 3.098, 5.805], [5.829, 7.236, 18.474], [0.961, 8.102, 18.006], [8.96, 8.539, 17.311], [9.984, 0.492, 16.724], [0.879, 4.239, 22.729], [9.511, 3.41, 17.997], [4.381, 4.24, 22.729], [0.88, 9.489, 22.73], [9.632, 1.83, 20.72], [4.418, 0.524, 19.091], [4.396, 1.534, 16.742], [7.88, 9.488, 22.729], [7.918, 8.963, 15.615], [5.782, 2.396, 15.715], [7.854, 4.521, 17.391], [4.382, 9.488, 22.73], [2.624, 6.8, 18.496], [6.131, 9.805, 20.91], [6.129, 1.832, 20.72], [9.632, 9.805, 20.909], [7.784, 1.876, 12.349], [6.162, 7.927, 16.248], [0.74, 4.467, 17.283], [2.63, 8.338, 22.3], [4.377, 7.048, 22.667], [0.769, 5.759, 19.049], [9.632, 3.088, 22.302], [8.066, 10.289, 13.868], [4.381, 5.673, 21.199], [7.883, 4.239, 22.73], [7.883, 7.046, 22.67], [4.382, 1.798, 22.677], [9.666, 7.142, 18.559], [2.63, 4.557, 20.911], [4.346, 5.937, 19.145], [2.28, 10.436, 16.938], [9.632, 4.552, 20.907], [6.131, 3.088, 22.303], [9.632, 8.337, 22.301], [9.58, 5.853, 16.974], [0.881, 7.046, 22.674], [4.382, 0.426, 21.204], [2.625, 7.084, 20.716], [6.693, 0.108, 16.314], [0.882, 1.798, 22.676], [3.98, 8.087, 17.841], [6.08, 6.077, 15.262], [0.584, 9.347, 16.457], [2.633, 1.836, 20.722], [1.76, 2.856, 17.741], [9.756, 1.474, 18.426], [2.631, 3.09, 22.304], [0.906, 0.582, 19.116], [2.375, 5.609, 16.922], [2.683, 1.257, 18.35], [6.132, 4.556, 20.912], [6.132, 7.081, 20.718], [6.285, 0.566, 18.265], [7.881, 6.049, 18.97], [0.53, 4.281, 15.315], [7.709, 4.67, 15.408], [7.882, 0.423, 21.202], [0.88, 5.675, 21.2], [9.948, 8.628, 14.902], [6.353, 9.133, 18.502], [7.881, 1.796, 22.672], [0.882, 0.425, 21.203], [1.639, 6.411, 13.879], [7.883, 5.672, 21.2], [9.634, 7.081, 20.718], [6.131, 8.338, 22.3], [2.632, 9.809, 20.913], [6.11, 5.615, 17.196], [7.649, 7.202, 14.473], [10.008, 0.02, 12.347], [8.085, 0.645, 19.075], [2.761, 4.434, 14.522], [9.734, 6.068, 14.52], [5.027, 4.115, 15.127], [3.468, 2.197, 12.596], [5.781, 1.235, 14.041], [4.297, 9.522, 16.104]]}, "structure_after_r2SCAN": {"cell_angstrom": [10.5, 10.5, 28.0], "elements": "Si O Si O O O O O O Si O O O O Si Si O Si O Si O O O O Si O Si Si O O Si O O Si Si Si O O O Si O Si O O O Si Si Si Si O O O O O O O O O O O Si Si O O Si O O Si O O O O Hf O O O O O O O O O O O Hf Hf Hf O Hf O O O O O Hf Hf O O Hf O Hf O O O Hf O O O O Hf Hf O O Hf O O O O Hf Hf O O Hf Hf O O Hf O O Hf O O O Hf Hf O O O Hf O Hf O Hf O O O La O La La O O O La", "tags": "1110101011001010111000011000011000001001101011011110011011100010000111001111212221121112122211122121222212112221222121112112111221111221122122221111111111", "positions_angstrom": [[3.429, 7.621, 14.076], [10.366, 0.782, 10.27], [2.667, 8.879, 11.557], [9.895, 1.526, 6.198], [5.749, 3.553, 12.333], [2.95, 8.216, 5.476], [3.03, 8.849, 15.057], [3.954, 6.67, 8.901], [7.482, 3.384, 10.187], [7.249, 3.451, 11.794], [7.539, 0.433, 5.429], [5.524, 9.154, 5.401], [1.329, 7.91, 11.687], [8.316, 4.594, 7.841], [7.007, 0.713, 13.128], [4.426, 3.384, 8.724], [3.419, 4.69, 12.194], [7.236, 4.499, 9.019], [1.931, 2.242, 10.528], [0.412, 2.685, 6.741], [1.203, 8.597, 7.387], [1.874, 0.763, 8.365], [1.94, 2.366, 6.325], [5.624, 8.422, 10.026], [6.786, 9.02, 10.96], [10.326, 4.081, 6.176], [7.068, 9.426, 5.871], [8.041, 10.284, 8.471], [0.317, 2.795, 8.37], [3.73, 8.279, 12.584], [2.124, 1.569, 12.004], [9.375, 7.399, 7.421], [2.1, 6.208, 6.97], [9.219, 7.242, 5.804], [4.06, 9.236, 6.13], [2.875, 1.327, 7.175], [2.232, 10.39, 11.912], [3.12, 4.274, 8.395], [8.546, 5.795, 5.479], [8.189, 6.234, 11.242], [4.814, 6.825, 14.456], [1.636, 7.568, 6.197], [7.638, 7.746, 11.606], [5.764, 4.244, 8.37], [7.475, 5.91, 9.828], [4.227, 3.411, 11.765], [8.265, 1.59, 6.306], [4.292, 8.228, 9.133], [0.585, 6.978, 10.569], [4.514, 2.96, 10.247], [7.745, 9.93, 10.011], [0.289, 7.352, 5.271], [3.415, 0.221, 6.132], [9.849, 6.215, 11.336], [3.105, 8.87, 10.018], [9.588, 9.929, 8.135], [7.881, 4.952, 12.255], [6.335, 10.106, 12.088], [7.408, 3.01, 17.499], [7.849, 1.303, 7.885], [10.303, 8.498, 8.185], [2.657, 5.803, 8.445], [1.499, 6.069, 9.605], [7.112, 9.356, 7.503], [8.732, 4.411, 6.298], [4.313, 8.902, 7.682], [8.168, 8.371, 5.27], [0.9, 1.621, 9.398], [0.854, 1.709, 12.947], [10.329, 8.109, 9.724], [4.19, 2.051, 7.821], [7.878, 3.098, 5.805], [6.655, 7.433, 18.52], [1.81, 8.19, 17.798], [9.849, 8.675, 17.106], [10.759, 0.725, 16.735], [1.756, 4.344, 22.638], [10.135, 3.591, 17.909], [5.257, 4.345, 22.638], [1.757, 9.594, 22.638], [10.509, 1.935, 20.629], [5.252, 0.634, 18.926], [4.761, 2.131, 16.685], [8.757, 9.593, 22.638], [8.605, 9.222, 15.54], [6.38, 2.614, 15.794], [8.556, 4.71, 17.341], [5.258, 9.593, 22.638], [3.478, 6.909, 18.376], [7.008, 9.91, 20.818], [7.006, 1.937, 20.629], [10.508, 9.91, 20.818], [7.784, 2.013, 12.388], [6.734, 8.411, 15.507], [1.449, 4.584, 17.289], [3.506, 8.443, 22.209], [5.254, 7.153, 22.576], [1.599, 5.921, 18.974], [10.508, 3.194, 22.211], [8.24, 10.394, 13.791], [5.258, 5.778, 21.108], [8.76, 4.344, 22.639], [8.76, 7.152, 22.579], [5.259, 1.903, 22.585], [10.534, 7.306, 18.424], [3.507, 4.662, 20.82], [5.208, 6.039, 19.053], [2.987, 10.671, 16.866], [10.508, 4.658, 20.816], [7.008, 3.193, 22.212], [10.508, 8.442, 22.21], [10.399, 5.984, 16.878], [1.758, 7.152, 22.582], [5.259, 0.531, 21.113], [3.502, 7.189, 20.625], [7.367, 0.603, 16.314], [1.758, 1.903, 22.584], [4.855, 8.196, 17.744], [6.859, 6.364, 15.047], [1.295, 9.581, 16.325], [3.509, 1.941, 20.63], [2.106, 2.892, 18.072], [10.718, 1.712, 18.415], [3.508, 3.195, 22.213], [1.763, 0.567, 19.068], [3.216, 5.564, 16.927], [3.466, 1.448, 18.306], [7.009, 4.661, 20.82], [7.008, 7.186, 20.626], [7.192, 0.774, 18.297], [8.71, 6.205, 18.908], [1.356, 4.221, 15.354], [8.469, 4.756, 15.362], [8.759, 0.528, 21.111], [1.757, 5.78, 21.109], [10.574, 9.319, 14.659], [7.301, 9.259, 18.154], [8.758, 1.902, 22.58], [1.759, 0.53, 21.112], [2.227, 6.55, 14.087], [8.76, 5.777, 21.109], [10.511, 7.186, 20.627], [7.008, 8.443, 22.208], [3.509, 9.914, 20.821], [7.046, 6.196, 16.987], [8.641, 7.305, 14.498], [10.18, -0.125, 12.426], [8.994, 0.785, 19.016], [3.557, 4.604, 14.589], [10.43, 5.831, 14.392], [5.888, 4.4, 15.089], [3.546, 2.126, 12.555], [5.96, 1.27, 14.193], [5.006, 9.862, 16.017]]}, "run_times": ["melt and quench of 2 cells with the learned potential PET-MAD, 64 runs (154 atoms): 1,943 to 4,357 s each on 4 vCPUs (AMD EPYC, Intel Xeon).", "r²SCAN relaxation, 128 runs (154 atoms): 103 to 865 s each on 16 vCPUs (AMD EPYC, Intel Xeon).", "HSE06 single point, 4 runs (154 atoms): 361 to 417 s each on 16 vCPUs (AMD EPYC)."]}